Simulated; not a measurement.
{"step": "Al(CH3)Cl* → Al(CH3)* + Cl*", "face": "CoAl(110)", "about": "Part of a network of reactions for the thermal atomic layer deposition of CoAl on itself. The slab was cut from the crystal at rev-vdW-DF2's lattice (a = 2.839 Å), and is 6.2 Å thick, with its lowest 50% of atoms held and Al and Co outermost. It's the face that NiAl and RhAl have lowest in rev-vdW-DF2, and its surface energy is 5% above that of CoAl's own lowest, (210), at the middle of the film's range of chemical potentials. In rev-vdW-DF2's tests of this slab with Cl, CO and an adatom, a finer k-mesh than the energies' moved an energy of adsorption by up to 0.02 eV (0.8%), a wider cell (where the site was the same) by 0.006 eV (0.3%), and more held layers by 0.04 eV (1.9%), where the percentages are of those energies' mean size. The clean slab has no moment in rev-vdW-DF2, but r²SCAN+rVV10 has a magnetic state that is 41 meV an atom lower, which isn't used.", "method": "Plane-wave PAW DFT in our DFT code. rev-vdW-DF2 made the structures and vibrations, from starts that learned potentials proposed, and r²SCAN+rVV10, optB88-vdW and RPBE are single points on those structures. optB88-vdW is close kin to rev-vdW-DF2, so their agreement shows little, and RPBE has no dispersion, so it binds large fragments too weakly. A star marks what is adsorbed. Each fragment is alone in its cell on a clean face, where a film that grows is crowded and rough. Energies are electronic, with no zero-point energy unless they say so. The slab is Al32Co32, with its lowest 32 atoms held, in a cell of 0.91 nm² by 25 Å, with a dipole correction. Its k-mesh is 2×2 shifted for structures and 3×3 shifted for energies, which are extrapolated from a Gaussian smearing of 0.2 eV. Each energy had a search for lower electronic states. rev-vdW-DF2's also tested for a magnet, and the other methods have spin only where it found one. Wavenumbers are with the slab held still, so by the reduced mass the stretch of a bond to one of its atoms is too low, by up to about half where that atom is much the lighter. Reactants and products are each at their lowest found, and apart, from runs that aren't among those timed here. Atoms count as bonded within 1.22 times the sum of their covalent radii plus 0.1 Å, and hollows of different stacking aren't told apart.", "search": "The learned potential PET-MAD began 18 scans and 40 guesses with the bonds half made, and refined the lowest, which it also tried at 24 other places. Another learned potential climbed from 32 copies of the lowest tops. DFT tried 3 of the lowest paths, and a lower one may exist. Moves between sites and conformers are taken to be faster than the step. One calculator jumped between all these structures, which is the likely cause of any warning on its trajectory's energy.", "known_errors": ["Against 15 barriers of small molecules on Ru, Rh, Ir and NiAl, derived from measurements (three are those of functionals that match molecular beams, one of them RPBE), the mean absolute error was 0.41 eV (46% of the mean size) in rev-vdW-DF2, 0.50 (55%) in r²SCAN+rVV10, 0.35 (39%) in optB88-vdW and 0.16 (18%) in RPBE. On average rev-vdW-DF2 put the 7 from the gas 0.56 eV (77%) too low, the 5 splittings on the surface 0.29 eV (31%) too low and the 3 recombinations 0.28 eV (22%) too high. In rev-vdW-DF2, 29 differences between them of over 0.2 eV (0.87 on average) were 58% off, and 86% had the right sign. So rev-vdW-DF2 missed our pass mark (0.2 eV and 25%, with differences under 50% off and 85% right in sign). RPBE met it. Trends between faces are barely tested. No measured case had a halogen, a precursor or a large ligand, or was on Mo or a silicide.", "In all 26 whole reactions that were checked against tabulated enthalpies (of metal halides, carbonyls and RuO₄), all four methods put the way from the gaseous precursor to the film too far uphill, by a mean 1.6 to 1.9 eV a molecule (47% to 57% of the mean size). Their spread doesn't show this error, and how it's shared among the steps is unknown.", "A random 162 steps were searched again on PET-MAD alone, about three times as hard and from another seed. In rev-vdW-DF2 its top was over 0.1 eV lower (about 14% of a typical barrier) in 24, and that much higher in 11. Only 10 of the lower ones were converged saddles that lead to the products, and those were at most 0.5 eV lower.", "As a test of the program alone, VASP made r²SCAN+rVV10 single points on the same structures for 1099 steps of smaller fragments without spin. Its barriers differed from our DFT code's by a mean 0.004 eV (0.6% of their mean size), and by at most 0.03."], "outcome": "The top is a saddle that was converged on DFT's forces, with a negative curvature along its mode. DFT relaxations from its two sides gave the structures before and after it. Those could stop at 0.05 eV/Å, so either may be a shelf and no true minimum.", "top_above_the_reactants_eV": {"rev-vdW-DF2": 0.09, "r²SCAN+rVV10": 0.1, "optB88-vdW": 0.12, "RPBE": 0.15, "range": "0.06 eV, 52% of their mean size (0.03 eV without RPBE)"}, "reaction_energy_eV": {"rev-vdW-DF2": -0.3, "r²SCAN+rVV10": -0.36, "optB88-vdW": -0.24, "RPBE": -0.2, "range": "0.16 eV, 58% of their mean size (0.12 eV without RPBE)", "signs": "agree"}, "rates": {"about": "By transition-state theory, at kT/h over the highest in free energy of the top and the two sides, with no tunnelling, diffusion or count of equivalent paths. Where two fragments meet, a constant is per site, and is to be multiplied by both coverages. The adsorbate's atoms vibrate harmonically on a rigid slab, with imaginary modes and those under 50 cm⁻¹ raised to that, which understates the entropy of what is loosely bound.", "°C": [200, 300, 400], "forward": {"rev-vdW-DF2_zero_point_change_to_the_top_eV": -0.01, "rev-vdW-DF2_prefactor_over_the_top_at_300_°C_per_s": "1.4e+12", "log10_rate_constant_per_s": {"rev-vdW-DF2": [11.2, 11.4, 11.5], "r²SCAN+rVV10": [11.2, 11.3, 11.5], "optB88-vdW": [10.9, 11.1, 11.3], "RPBE": [10.6, 10.8, 11.0], "range": [0.6, 0.6, 0.5], "range_without_RPBE": [0.3, 0.3, 0.2]}}, "backward": {"rev-vdW-DF2_zero_point_change_to_the_top_eV": 0.0, "rev-vdW-DF2_prefactor_over_the_top_at_300_°C_per_s": "2.9e+12", "log10_rate_constant_per_s": {"rev-vdW-DF2": [8.3, 9.0, 9.6], "r²SCAN+rVV10": [7.6, 8.5, 9.1], "optB88-vdW": [8.7, 9.3, 9.8], "RPBE": [8.7, 9.4, 9.9], "range": [1.1, 0.9, 0.8], "range_without_RPBE": [1.1, 0.8, 0.7]}}}, "in_rev-vdW-DF2": {"apart": {"Al(CH3)Cl*": "Al to 2 Al and 1 Co; Cl to 1 Co", "Al(CH3)*": "Al to 2 Al and 2 Co", "Cl*": "Cl to 1 Al and 2 Co"}, "along_the_path": {"before": {"eV_against_the_top_on_the_structures_mesh": -0.1, "parting_Al1–Cl6_Å": 2.29, "bonded": "Al to 2 Al and 1 Co; Cl to 1 Co"}, "top": {"eV_against_the_top_on_the_structures_mesh": 0.0, "parting_Al1–Cl6_Å": 2.6, "bonded": "Al to 2 Al and 2 Co; Cl to 1 Al and 1 Co"}, "after": {"eV_against_the_top_on_the_structures_mesh": -0.24, "parting_Al1–Cl6_Å": 3.3, "bonded": "Al to 2 Al and 2 Co; Cl to 1 Al and 2 Co"}}, "at_the_top": {"bonds_to_the_slab_Å": {"Al1–Co(s)": [2.29, 2.59], "Al1–Al(s)": [2.81, 2.89], "Cl6–Co(s)": [2.34], "Cl6–Al(s)": [2.61]}, "own_bonds_Å": {"Al1–C2": 1.95, "C2–H3": 1.1, "C2–H4": 1.1, "C2–H5": 1.1, "Al1–Cl6": 2.6}, "bader_charge_e": 0.33, "bader_charges_e": {"Al1": 1.73, "C2": -0.73, "H3": 0.02, "H4": 0.01, "H5": 0.01, "Cl6": -0.72}, "work_function_eV": {"clean": 5.0, "with_it": 4.74}, "d_band_centre_of_the_bonded_atoms_when_clean_eV": -0.72, "largest_move_of_a_slab_atom_Å": 0.16, "wavenumbers_cm-1": "66i 47 67 95 129 131 166 215 254 624 643 664 1168 1392 1395 2936 3015 3026", "structure_Å": "Al1 0.00 0.00 1.85; C2 0.06 -0.34 3.77; H3 1.04 -0.10 4.19; H4 -0.17 -1.40 3.98; H5 -0.69 0.28 4.30; Cl6 0.91 2.42 2.05; Al(s) -1.57 1.44 -0.10; Al(s) 1.82 -0.93 -0.07; Co(s) 1.01 1.42 -0.06; Co(s) -0.68 -0.87 -0.16; Al(s) 0.08 3.78 -0.01"}}, "run_times": ["a search for a fragment's poses with the learned potential PET-MAD (70 atoms): 435 s on 16 vCPUs (AMD EPYC).", "a search for a step's saddles with the learned potential PET-MAD (70 atoms): 677 s on 16 vCPUs (AMD EPYC).", "rev-vdW-DF2 search for a saddle and its ends in our DFT code, with the learned potential PET-MAD choosing the steps, 2 runs (70 atoms): 313 to 485 s each on 16 vCPUs (AMD EPYC).", "rev-vdW-DF2 relaxation of a slab in our DFT code (64 atoms): 17 s on 16 vCPUs (AMD EPYC).", "rev-vdW-DF2 single point on a slab in our DFT code, with a search for lower electronic states, 3 runs (64 to 70 atoms): 11 to 399 s each on 16 vCPUs (AMD EPYC).", "r²SCAN+rVV10 single point on a slab in our DFT code, with a search for lower electronic states, 2 runs (64 to 70 atoms): 66 to 125 s each on 16 vCPUs (AMD EPYC).", "optB88-vdW single point on a slab in our DFT code, with a search for lower electronic states, 2 runs (64 to 70 atoms): 23 to 57 s each on 16 vCPUs (AMD EPYC).", "RPBE single point on a slab in our DFT code, with a search for lower electronic states, 2 runs (64 to 70 atoms): 18 to 35 s each on 16 vCPUs (AMD EPYC).", "searches for saddles and their ends with a learned potential, and not DFT (70 atoms): 21 s on one shared H100.", "rev-vdW-DF2 force constants of an adsorbate by finite differences in our DFT code (70 atoms): 463 s on 16 vCPUs (AMD EPYC)."]}